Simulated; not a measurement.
{"series": "Os adatoms on faces of Al", "what_changes": "the face", "about": "These values are gathered from the members' own records, and the series may have further members that aren't given here. A pair of members is compared in the methods that have both. The methods disagree on it if two put it in opposite orders, each by more than any stated margin, and it's otherwise too close to tell if one is within that margin. Signs are counted likewise. A percentage is null where the mean size is within the margin. Agreement between methods doesn't show that they're right.", "quantities": [{"quantity": "adsorption energy, in eV", "methods_and_checks": ["Plane-wave PAW in the DFT code. Sites and paths were searched on a learned potential that was corrected to each member's first method, and were converged in every semilocal one, while any hybrid's values are single points. An adsorption energy is from the clean slab and the free atom, and is negative where the atom binds. Against 26 measured adsorption energies of metal atoms, nearly all on metals, r²SCAN+rVV10's median error is 26% (0.53 eV; always guessing the measured median gives 15%), and it binds too strongly in 21. That misses our mark of 10%."], "members": [{"member": "Al(110)", "note": "Its own record lists a doubt, and the adatom is only metastable on the surface. A rearranged structure has an adsorption energy of -9.05 eV in r²SCAN+rVV10.", "r²SCAN+rVV10": -7.95, "PBEsol": -8.89, "RPBE": -7.315}, {"member": "Al(111)", "note": "Its own record lists a doubt.", "r²SCAN+rVV10": -5.887, "PBEsol": -7.083, "RPBE": -5.733}], "agreement": {"margin": 0.02, "all methods": {"on_each_member's_sign": {"agree": 2, "disagree": 0}, "on_each_pair's_order": {"agree": 1, "disagree": 0}}, "PBEsol against r²SCAN+rVV10": {"on_each_member's_sign": {"agree": 2, "disagree": 0}, "on_each_pair's_order": {"agree": 1, "disagree": 0}, "mean_difference": -1.07, "mean_absolute_difference_as_percent_of_the_mean_size": 15.4, "mean_absolute_difference_in_changes_between_members_as_percent_of_their_mean_size": 12.4}, "RPBE against r²SCAN+rVV10": {"on_each_member's_sign": {"agree": 2, "disagree": 0}, "on_each_pair's_order": {"agree": 1, "disagree": 0}, "mean_difference": 0.394, "mean_absolute_difference_as_percent_of_the_mean_size": 5.7, "mean_absolute_difference_in_changes_between_members_as_percent_of_their_mean_size": 23.3}}}]}